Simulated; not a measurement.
{"layers_of": "N", "formula": "N", "series": "Only the coverage changes.", "face": "IrAl(110)", "about": "Part of a network of reactions for the thermal atomic layer deposition of IrAl on itself. The slab was cut from the crystal at rev-vdW-DF2's lattice (a = 3.006 Å), and is 6.5 Å thick, with its lowest 50% of atoms held and Al and Ir outermost. In rev-vdW-DF2 it had the lowest surface energy, by only 1 to 3%, of 8 endings of 5 low-index faces that aren't polar, each in its smallest cell, at chemical potentials midway between those of the film's equilibria with its two neighbouring solids. In rev-vdW-DF2's tests of this slab with Cl, CO and an adatom, a finer k-mesh than the energies' moved an energy of adsorption by up to 0.04 eV (2.2%), a wider cell (where the site was the same) by 0.02 eV (1.0%), and more held layers by 0.08 eV (4.1%), where the percentages are of those energies' mean size.", "method": "Plane-wave PAW DFT in our DFT code. rev-vdW-DF2 made the structures and vibrations, from starts that learned potentials proposed, and r²SCAN+rVV10, optB88-vdW and RPBE are single points on those structures. optB88-vdW is close kin to rev-vdW-DF2, so their agreement shows little. RPBE has no dispersion, so it binds large fragments too weakly, to the slab and to each other. A star marks what is adsorbed. Energies are electronic, with no zero-point energy unless they say so. PET-MAD ran with D3 dispersion. The slab is Al32Ir32, with its lowest 32 atoms held, in a cell of 1.02 nm² by 22.5 Å, with a dipole correction. Its k-mesh is 2×2 shifted for structures and 3×3 for energies, which are extrapolated from a Gaussian smearing of 0.2 eV. Each energy had a search for lower electronic states. rev-vdW-DF2's also tested for a magnet, and the other methods have spin only where it found one. Each layer is the lowest that was found with every copy whole and touching the slab, and with no atom of the slab over about 1.8 Å from its site. It has to repeat with the cell, so an order that doesn't fit is missed. Copies may not come within bonding distance, of about 1.25 single bonds, except by metal, Si or B atoms, or as bare P. Nothing here tests a layer against breaking up, or against a compound of the film.", "known_errors": ["Against 9 binding energies of H, O and small molecules on Ru, Rh and Ir, derived from measurements, the mean absolute error was 0.33 eV (29% of the mean size) in rev-vdW-DF2, 0.49 (43%) in r²SCAN+rVV10, 0.33 (29%) in optB88-vdW and 0.29 (25%) in RPBE. In rev-vdW-DF2, all of them were too strong. RPBE's error is mostly that of NH₃ and two alkanes, which it binds too weakly or not at all. In rev-vdW-DF2, 7 differences between them of over 0.2 eV (0.61 on average) were 25% off, and 100% had the right sign. So rev-vdW-DF2 missed our pass mark (0.2 eV and 25%, with differences under 50% off and 85% right in sign). Trends between faces are barely tested. No measured case had a halogen, a precursor or a large ligand, or was on Mo or a compound.", "Against the 7 densest layers seen in vacuum on Ru and Rh, the mean absolute error was 0.10 of a layer (17% of the mean size) in rev-vdW-DF2, 0.14 (23%) in r²SCAN+rVV10, 0.10 (17%) in optB88-vdW and 0.08 (14%) in RPBE. Ours end where one more molecule binds by under 30 kT, partly at assumed temperatures, and Cl's and Br's were 56% and 31% too dense in rev-vdW-DF2, though slow sticking may limit the measured ones. Against 2 measured falls of binding with coverage on Ru, the mean absolute error was 0.18 eV (41% of the mean size) in rev-vdW-DF2, 0.15 (34%) in r²SCAN+rVV10, 0.18 (40%) in optB88-vdW and 0.07 (16%) in RPBE. So rev-vdW-DF2 met our pass mark (20% in the layers, and 0.2 eV and 50% in the falls). No measured case was of a large ligand, or on Mo or a compound.", "For 42 random fragments and faces, a search twice as long from another seed differed by 0.010 eV a copy on average over 216 counts (4% of their mean change with coverage), and 0.24 at worst, where no atom of the slab had moved by over 0.8 Å. Where one had, it was 0.037 eV a copy on average over 69 counts (11% of their mean change with coverage), and 0.23 at worst.", "In 54 random cases with no spin in the narrower cells, VASP's r²SCAN+rVV10 gave the changes in a copy's mean energy with coverage within 0.011 eV of this program's on average (2.4% of their mean size), and 0.05 eV at worst."], "search": "At each count the learned potential PET-MAD began 64 to 80 relaxations, of ordered and random arrangements and of changes to the lowest. Another learned potential also ranked the lowest, with short anneals. DFT relaxed up to 4 of each count, and a lower one may exist.", "reaction": "½ N2(g) → N*", "how_to_read": "A further copy's energy is the mean for those added since the row before. Structures have z from the clean slab's highest atom. Only the last listed copy vibrates, with everything else still, and it needn't be a typical one.", "clean_face_in_rev-vdW-DF2": {"sides_Å": [[10.41, 0.0], [-3.47, 9.82]], "repeats_of_its_smallest_cell": 8, "work_function_eV": 5.22, "highest_atoms_Å": "Al 6.94 6.14 -2.25; Al 1.74 6.14 -2.25; Al 5.21 3.68 -2.25; Al 8.68 1.23 -2.25; Al 0.00 3.68 -2.25; Al 3.47 1.23 -2.25; Al 3.47 8.59 -2.25; Al -1.74 8.59 -2.25; Ir 4.34 6.14 -2.33; Ir -0.87 6.14 -2.33; Ir 2.60 3.68 -2.33; Ir 6.08 1.23 -2.33; Ir 7.81 3.68 -2.33; Ir 0.87 1.23 -2.33; Ir 0.87 8.59 -2.33; Ir 6.08 8.59 -2.33; Al 5.21 7.36 0.00; Al 0.00 7.36 0.00; Al 3.47 4.91 0.00; Al 6.94 2.45 0.00; Al -1.73 4.91 0.00; Al 1.74 2.45 0.00; Al 5.21 0.00 0.00; Al 0.00 0.00 0.00; Ir 6.08 4.91 -0.25; Ir 0.87 4.91 -0.25; Ir 4.34 2.45 -0.24; Ir 7.81 0.00 -0.24; Ir -0.87 2.45 -0.24; Ir 2.60 0.00 -0.24; Ir 2.60 7.36 -0.25; Ir -2.60 7.36 -0.25"}, "layers": [{"copies": 1, "per_nm²": 1.0, "each_further_copy_eV": {"rev-vdW-DF2": 0.06, "r²SCAN+rVV10": -0.04, "optB88-vdW": 0.02, "RPBE": 0.61, "range": "0.65 eV, 356% of their mean size (0.10 eV without RPBE)", "signs": "differ"}, "in_rev-vdW-DF2": {"copies_by_their_bonds": {"N to 2 Al and 2 Ir": 1}, "bonds_to_the_slab_Å": {"N–Al": "1.85", "N–Ir": "2.23"}, "mean_bader_charge_e": -1.67, "work_function_eV": 5.14, "largest_move_of_a_slab_atom_Å": 0.34, "the_last_copy's_wavenumbers_cm-1": "279 292 708", "structure_Å": "N 4.34 6.14 0.59"}}, {"copies": 4, "per_nm²": 3.9, "each_further_copy_eV": {"rev-vdW-DF2": 0.17, "r²SCAN+rVV10": 0.05, "optB88-vdW": 0.12, "RPBE": 0.68, "range": "0.63 eV, 247% of their mean size (0.12 eV without RPBE)", "signs": "agree"}, "mean_of_all_copies_eV": {"rev-vdW-DF2": 0.15, "r²SCAN+rVV10": 0.03, "optB88-vdW": 0.1, "RPBE": 0.66}, "in_rev-vdW-DF2": {"copies_by_their_bonds": {"N to 2 Al and 2 Ir": 4}, "bonds_to_the_slab_Å": {"N–Al": "1.82 to 1.83", "N–Ir": "2.29 to 2.30"}, "to_the_nearest_other_copy_Å": "5.20 to 5.21", "mean_bader_charge_e": -1.68, "work_function_eV": 5.21, "largest_move_of_a_slab_atom_Å": 0.23, "the_last_copy's_wavenumbers_cm-1": "163 322 752", "structure_Å": "N 7.81 3.68 0.67; N 0.87 8.59 0.67; N 2.60 3.68 0.67; N 6.07 8.59 0.67"}}, {"copies": 6, "per_nm²": 5.9, "mean_of_all_copies_eV": {"rev-vdW-DF2": 0.16, "r²SCAN+rVV10": 0.1, "optB88-vdW": 0.08, "RPBE": 0.69}, "in_rev-vdW-DF2": {"copies_by_their_bonds": {"N to 2 Al and 1 Ir": 3, "N to 2 Al and 2 Ir": 2, "N to 2 Al and 3 Ir": 1}, "bonds_to_the_slab_Å": {"N–Al": "1.80 to 1.85", "N–Ir": "1.96 to 2.44"}, "to_the_nearest_other_copy_Å": "3.01 to 3.22", "copies_under_a_slab_atom": 2, "mean_bader_charge_e": -1.69, "work_function_eV": 4.7, "largest_move_of_a_slab_atom_Å": 1.4, "the_last_copy_is_bonded": "N to 2 Al and 2 Ir", "the_last_copy's_wavenumbers_cm-1": "318 372 791", "structure_Å": "N 7.49 3.80 0.83; N 3.16 3.24 1.14; N 4.41 6.04 0.14; N 1.31 0.68 1.05; N -1.03 6.37 0.84; N 0.05 3.59 1.26"}}, {"copies": 8, "per_nm²": 7.8, "mean_of_all_copies_eV": {"rev-vdW-DF2": 0.26, "r²SCAN+rVV10": 0.21, "optB88-vdW": 0.19, "RPBE": 0.77}, "in_rev-vdW-DF2": {"copies_by_their_bonds": {"N to 2 Al and 1 Ir": 4, "N to 2 Al and 2 Ir": 3, "N to 2 Al and 3 Ir": 1}, "bonds_to_the_slab_Å": {"N–Al": "1.80 to 1.87", "N–Ir": "1.96 to 2.35"}, "to_the_nearest_other_copy_Å": "2.95 to 3.37", "copies_under_a_slab_atom": 2, "mean_bader_charge_e": -1.67, "work_function_eV": 4.91, "largest_move_of_a_slab_atom_Å": 1.53, "the_last_copy_is_bonded": "N to 2 Al and 2 Ir", "the_last_copy's_wavenumbers_cm-1": "300 360 826", "structure_Å": "N 6.49 0.55 1.02; N -1.02 6.31 0.79; N 1.39 0.72 1.15; N 3.73 6.46 1.01; N 3.26 3.25 1.21; N 6.16 8.54 0.00; N 7.66 3.70 0.85; N 0.15 3.60 1.33"}}, {"copies": 10, "per_nm²": 9.8, "mean_of_all_copies_eV": {"rev-vdW-DF2": 0.3, "r²SCAN+rVV10": 0.26, "optB88-vdW": 0.22, "RPBE": 0.81}, "in_rev-vdW-DF2": {"copies_by_their_bonds": {"N to 2 Al and 2 Ir": 6, "N to 2 Al and 1 Ir": 4}, "bonds_to_the_slab_Å": {"N–Al": "1.80 to 1.85", "N–Ir": "1.95 to 2.27"}, "to_the_nearest_other_copy_Å": "2.86 to 3.12", "copies_under_a_slab_atom": 4, "mean_bader_charge_e": -1.68, "work_function_eV": 4.64, "largest_move_of_a_slab_atom_Å": 1.24, "the_last_copy_is_bonded": "N to 2 Al and 1 Ir", "the_last_copy's_wavenumbers_cm-1": "442 550 702", "structure_Å": "N -1.51 6.62 1.10; N 0.83 8.68 0.51; N 7.77 3.77 0.51; N 5.43 1.71 1.11; N 1.74 6.14 1.46; N 2.64 3.59 0.51; N 6.11 8.50 0.51; N 8.68 1.23 1.46; N 4.99 5.65 1.11; N 1.51 0.74 1.10"}}, {"copies": 12, "per_nm²": 11.7, "mean_of_all_copies_eV": {"rev-vdW-DF2": 0.31, "r²SCAN+rVV10": 0.27, "optB88-vdW": 0.23, "RPBE": 0.83}, "in_rev-vdW-DF2": {"copies_by_their_bonds": {"N to 2 Al and 2 Ir": 8, "N to 2 Al and 1 Ir": 4}, "bonds_to_the_slab_Å": {"N–Al": "1.80 to 1.90", "N–Ir": "1.93 to 2.19"}, "to_the_nearest_other_copy_Å": "2.83 to 3.21", "copies_under_a_slab_atom": 2, "mean_bader_charge_e": -1.66, "work_function_eV": 4.45, "largest_move_of_a_slab_atom_Å": 1.33, "the_last_copy_is_bonded": "N to 2 Al and 1 Ir", "the_last_copy's_wavenumbers_cm-1": "430 630 659", "structure_Å": "N 3.48 8.63 1.11; N -1.63 6.68 1.62; N 0.67 8.73 0.75; N 7.62 3.82 0.75; N 5.31 1.77 1.63; N 0.01 3.72 1.11; N 1.70 6.11 1.11; N 2.91 3.47 -0.05; N 6.38 8.38 -0.05; N 8.64 1.21 1.11; N 4.87 5.76 0.89; N 1.40 0.85 0.89"}}, {"copies": 14, "per_nm²": 13.7, "mean_of_all_copies_eV": {"rev-vdW-DF2": 0.6, "r²SCAN+rVV10": 0.59, "optB88-vdW": 0.54, "RPBE": 1.15}, "in_rev-vdW-DF2": {"copies_by_their_bonds": {"N to 2 Al and 2 Ir": 5, "N to 2 Al and 1 Ir": 4, "N to 3 Al and 2 Ir": 2, "N to 2 Al and 3 Ir": 1, "N to 1 Al and 2 Ir": 1, "N to 1 Al and 3 Ir": 1}, "bonds_to_the_slab_Å": {"N–Al": "1.79 to 2.08", "N–Ir": "1.85 to 2.25"}, "to_the_nearest_other_copy_Å": "2.60 to 2.99", "copies_under_a_slab_atom": 6, "mean_bader_charge_e": -1.6, "work_function_eV": 5.09, "largest_move_of_a_slab_atom_Å": 1.66, "the_last_copy_is_bonded": "N to 2 Al and 1 Ir", "the_last_copy's_wavenumbers_cm-1": "455 550 607", "structure_Å": "N 5.61 1.09 -0.24; N 0.87 1.25 1.86; N 7.60 3.62 -0.20; N -0.27 3.76 0.69; N 6.29 8.19 1.00; N 3.73 8.49 -0.22; N 5.42 3.56 1.23; N -1.41 8.76 0.33; N -1.83 6.36 1.58; N 1.21 8.38 1.15; N 0.33 6.30 -0.37; N 2.75 3.52 0.68; N 3.49 6.46 1.47; N 7.55 0.81 1.58"}}], "denser_layers": "With 15 copies PET-MAD's relaxations left no such layer: two copies came within bonding distance (22 starts); one of the slab's atoms left its site (10 starts). DFT didn't try that count. So the last row is where the search ended, and a real layer may saturate before or after it.", "unevenness": "In rev-vdW-DF2 these counts lie above patches of a thinner and a denser layer: 8 (0.23 eV a cell), 10 (0.24 eV a cell). Either the copies gather into islands, or the denser layer rebuilds the face, or the cell or the search missed a lower arrangement.", "lower_structures": ["In rev-vdW-DF2, with 14 in the cell, a start in which one of the slab's atoms left its site ended 0.30 eV a cell lower, so that layer is at best metastable."], "whether_the_methods_agree_on_further_copies": {"margin_eV": 0.05, "on_each_member's_sign": {"agree": 1, "disagree": 0, "too_close_to_tell": 1}, "on_each_pair's_order": {"agree": 1, "disagree": 0}}, "doubts": ["Some of these results are doubtful; see the notes after them."], "notes_on_the_results": {"doubts": ["With 6, 8, 10, 12, 14 in the cell, atoms of the slab move by up to 1.7 Å, which the listed structures don't show. So those energies include a lifting of atoms or a rebuilding of the face, which wasn't searched for itself. They can lie several eV a cell above the lowest, so no further copy's energy is listed between such a row and the next."]}, "run_times": ["a search for a fragment's layers with the learned potential PET-MAD (80 atoms): 1,634 s on 16 vCPUs (AMD EPYC).", "anneals by molecular dynamics, and relaxations with a learned potential, and not DFT, 7 runs (65 to 78 atoms): 85 to 134 s each on one shared H100.", "relaxations with a learned potential, and not DFT, 7 runs (65 to 78 atoms): 1 to 3 s each on one shared H100.", "rev-vdW-DF2 relaxation of a slab in our DFT code, 28 runs (64 to 78 atoms): 18 to 121 s each on 16 vCPUs (AMD EPYC).", "rev-vdW-DF2 single point on a slab in our DFT code, with a search for lower electronic states, 9 runs (64 to 78 atoms): 18 to 292 s each on 16 vCPUs (AMD EPYC).", "r²SCAN+rVV10 single point on a slab in our DFT code, with a search for lower electronic states, 8 runs (64 to 78 atoms): 67 to 178 s each on 16 vCPUs (AMD EPYC).", "optB88-vdW single point on a slab in our DFT code, with a search for lower electronic states, 8 runs (64 to 78 atoms): 24 to 48 s each on 16 vCPUs (AMD EPYC).", "RPBE single point on a slab in our DFT code, with a search for lower electronic states, 8 runs (64 to 78 atoms): 18 to 38 s each on 16 vCPUs (AMD EPYC).", "rev-vdW-DF2 force constants of an adsorbate by finite differences in our DFT code, 7 runs (65 to 78 atoms): 73 to 103 s each on 16 vCPUs (AMD EPYC)."]}